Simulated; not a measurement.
{"formula": "Ag3Zn4", "space_group": "I4/mmm", "property": "electric field gradients and quadrupole couplings", "method": {"name": "r²SCAN", "program": "dft", "known_error": "In our tests on 74 crystals, 83 quadrupole couplings of various elements lay typically 10% from the measured ones, and within 25% four times in five, though small ones can be far off."}, "notes": ["The gradients are for atoms at rest. Vzz is the tensor's principal value of largest size. A coupling is the size of eQVzz/h, for the isotope's tabulated quadrupole moment Q (Stone, IAEA, INDC(NDS)-0833, 2021). A site's number counts its element's sites in the structure's order."], "caution": "Some of these results are doubtful; see the notes after them.", "structure": {"cell": {"a": 2.912, "c": 25.39}, "sites": [["Ag", "2a", 0, 0, 0], ["Ag", "4e", 0, 0, 0.2908], ["Zn", "4e", 0, 0, 0.1376], ["Zn", "4e", 0, 0, 0.4276]], "relaxed_in": "r²SCAN", "starting_structure": "a calculated one from the Alexandria database"}, "values": {"sites": {"Ag1": {"Vzz_1e21_V_per_m2": 3.08, "asymmetry": 0.0}, "Ag2": {"Vzz_1e21_V_per_m2": 2.11, "asymmetry": 0.0}, "Zn1": {"Vzz_1e21_V_per_m2": -0.27, "asymmetry": 0.0, "Vzz_axis": "along c", "isotope": "67Zn", "quadrupole_coupling_size_MHz": 0.805, "highest_NQR_line_MHz": 0.241}, "Zn2": {"Vzz_1e21_V_per_m2": 0.26, "asymmetry": 0.0, "Vzz_axis": "along c", "isotope": "67Zn", "quadrupole_coupling_size_MHz": 0.78, "highest_NQR_line_MHz": 0.234}}}, "ground_state": {"method": "r²SCAN", "program": "dft", "energy_above_hull_meV_per_atom": 29, "magnetic_order": "none"}, "notes_on_the_results": {"notes": ["At Zn1, a coarser mesh of k-points changes the gradient by 6%.", "At Zn2, a coarser mesh of k-points changes the gradient by 11%.", "At Ag1 and Ag2, a coarser mesh of k-points may change the gradient by up to a quarter, or by 0.04 × 10²¹ V/m² where it is small.", "The remaining notes are on the crystal's structure and ground state.", "Another structure of this formula, one from OQMD in space group P6_3/m, lies 11 meV per atom below the crystal."]}, "run_times": {"this_property": ["r²SCAN single point with electric field gradients (7 atoms, 3,872 k-points): 39 s on 16 vCPUs (Intel Xeon).", "r²SCAN single point with electric field gradients (7 atoms, 2,048 k-points): 57 s on 4 vCPUs (Intel Xeon).", "Together these used 14 vCPU-minutes."]}}